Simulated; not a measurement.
{"formula": "Mg3TeO6", "space_group": "R-3", "property": "point defect", "of": {"defect": "Mn on Mg's site"}, "method": {"name": "r²SCAN supercell at one k-point, searched from several starting structures in PBEsol, relaxed in VASP, given its energies by single points in our DFT code, corrected for its size, and set against HSE06's band edges", "program": "VASP 6.6.1 for the supercells' structures, with our DFT code for their energies, our DFT code for the band edges and the permittivity, and pydefect 0.10.1 for the correction", "known_error": "Twenty-nine levels of Ti to Cu, nearly all in tetrahedral semiconductors, were 0.2 eV from measured ones on average, but both in gaps of over 3.5 eV were 0.8 too high; formation energies were 0.5 eV off for Schottky and Frenkel pairs, nearly all in halides, and a like calculation of neutral oxygen vacancies was 0.8 eV off. All those tests but the oxygen vacancies' had VASP's energies for the supercells, and not our DFT code's. The cells weren't relaxed again in our DFT code, which would usually change the energies only slightly. A capture's relaxation and emission peak are more sensitive to that."}, "notes": ["Charges from +3 to −3 were calculated, in a supercell of 80 atoms whose images lie 10.3 Å apart. There, at one mean-value k-point, away from Γ, VASP relaxed 41 defect structures with PBEsol, and then, with r²SCAN, the best at each charge that the defect held. A relaxation stops, often at its first step in the second functional, once it is predicted to gain under 4 meV more in the first or 8 meV in the second, and that gain is counted. One that runs out of steps may have up to 50 meV left. The size correction (after Kumagai and Oba) uses a static permittivity of 7.6 to 9.2 by axis.", "The remaining notes are on the crystal's structure and ground state.", "The gap in r²SCAN is typically 20 to 30% too narrow, by our tests."], "caution": "Some of these results are doubtful; see the notes after them.", "values": {"host_band_gap_eV": 5.1, "stable_charges": [2, 1, 0], "transition_levels": [{"charges": "+2/+1", "above_valence_band_eV": 1.69, "below_conduction_band_eV": 3.41}, {"charges": "+1/0", "above_valence_band_eV": 2.75, "below_conduction_band_eV": 2.35}], "formation_energy_with_fermi_level_at_valence_band_top_eV": {"+2": -3.69, "+1": -2.0, "0": 0.75, "-2": 11.18}, "formation_energy_with_fermi_level_in_mid_gap_eV": 0.55, "growth_for_these_energies": {"favours_the_defect": "most", "chemical_potentials_from_elements_at_0_K_eV": {"Mn": -2.95, "Mg": -4.46}, "in_equilibrium_with": ["solid Mg₂MnO₄ (structure by analogy)", "solid MgMnO₃ from the Materials Project", "solid Mg₂Te₃O₈ from the Materials Project"]}, "unpaired_electrons": {"+2": 3, "+1": 4, "0": 5}, "capture_of_a_carrier": {"charge_before": 0, "captures": "hole", "zero_phonon_line_eV": 2.75, "relaxation_energy_eV": null, "mean_phonon_energy_meV": null, "huang_rhys_factor": null, "classical_barrier_to_nonradiative_capture_eV": null, "emission_peak_if_radiative_eV": null, "emission_width_at_300_K_eV": null}}, "structure": {"cell": {"a": 8.6, "c": 10.323}, "sites": [["Mg", "18f", 0.0404, 0.2654, 0.2111], ["Te", "3a", 0, 0, 0], ["Te", "3b", 0, 0, 0.5], ["O", "18f", 0.025, 0.1857, 0.8844], ["O", "18f", 0.0291, 0.2017, 0.4006]], "relaxed_in": "r²SCAN", "starting_structure": "a calculated one from the Materials Project"}, "ground_state": {"method": "r²SCAN", "program": "our DFT code", "energy_above_hull_meV_per_atom": 0, "magnetic_order": "none"}, "notes_on_the_results": {"notes": ["Aligned by the mean electrostatic potential, HSE06's valence-band top lies 0.86 eV below r²SCAN's, and its conduction-band bottom 0.29 eV above r²SCAN's, whose gap is 3.95 eV with the supercell's settings. These values leave out spin–orbit coupling, which hardly changes the ground state's gap. Unless it is said below, a deep level stays put while those edges move, so its depth changes by that edge's shift.", "The formation energies and levels are from single points in our DFT code with r²SCAN, at the same k-point, on the structures that VASP relaxed: the perfect cell's and the defect's at charges of +2, +1, 0, −1, −2 and −3. The elements' energies are our DFT code's too, as the chemical potentials are. The structures, the spins, the orbitals that decide which states count and the relaxation that follows a capture are VASP's. So are r²SCAN's own gap and band edges above, and the energy by which the perfect crystal traps a carrier, which therefore compares only roughly with the energies here. Any other structure's energy is VASP's, plus the two codes' difference at the nearest of those charges.", "No negative state was found to be stable in the gap (though the crossing (0/−2) lies only 0.11 eV inside the conduction band).", "At a charge of +2, with three unpaired electrons and 95% of the atoms' spin on one Mn, it has 6 O at 1.88 to 2.05 Å, where Mg had 6 O at 2.02 to 2.27 Å. At a charge of +1, with four unpaired electrons and 94% of the atoms' spin on one Mn, it has 6 O at 1.95 to 2.36 Å, where Mg had 6 O at 2.02 to 2.27 Å. At a charge of 0, with five unpaired electrons and 95% of the atoms' spin on one Mn, it has 6 O at 2.06 to 2.33 Å, where Mg had 6 O at 2.02 to 2.27 Å.", "At a charge of 0 the defect can capture a hole from the valence-band top, which frees 2.75 eV. The energy that the atoms then give to phonons is uncertain, since before they move the captured carrier may lie partly in a band, so it isn't given, and nor is what follows from it. Any error in HSE06's gap passes into these energies. Transitions within Mn's own d or f shells weren't calculated. The hole is taken from its band's edge, though by this method it first traps itself in this crystal, by 0.80 eV, which would lower the zero-phonon line by as much.", "At a charge of −1 at least one starting structure didn't settle, or rearranged the whole cell, and is left out. Where Mn has a partly filled d or f shell, its levels are less sure, since r²SCAN misplaces such a shell.", "With the Fermi level at the valence-band top, the formation energy is 7.45 eV at a charge of −1 and 17.34 eV at −3. By these runs those charges are never stable, and in a larger cell the defect may not keep them.", "O₂ is taken as no richer than at 1000 K and 1 bar, and all else is at 0 K. With the Fermi level less than 2.00 eV above the valence-band top its energy is below zero, so it would form until it had pushed the Fermi level back.", "Only the nearest neighbours are listed, so longer bonds may be left out. HSE06 often makes so wide a gap too narrow, by a few tenths of an eV or, in the widest, by over 2 eV, so levels may lie further from one edge or both than is given, and one just inside the true gap may be missed. The edges' error also passes into the formation energies of charged states, and of those with a shallow or localised carrier.", "The remaining notes are on the crystal's structure and ground state.", "Learned potentials relaxed some other structures of this formula and put them higher, and DFT didn't calculate them, so one may still be lower."]}, "run_times": {"this_property": ["Our DFT code, r²SCAN single point, 8 runs: from 5 s (20 atoms, 54 k-points) to 1.9 min (80 atoms, 1 k-point, spin-polarised, charged cell) on 4 vCPUs, summing to 10 min.", "Our DFT code, HSE06 single point with band energies (20 atoms, 3×3×3 k-mesh, bands at 2 k-points): 34 s on 16 vCPUs (AMD EPYC).", "Our DFT code, r²SCAN single point with band energies (20 atoms, 108 k-points, bands at 4 k-points): 10 s on 4 vCPUs (AMD EPYC).", "Our DFT code, r²SCAN DFPT Γ-point phonons, permittivity and Born charges with their ground state (20 atoms, 54 k-points, further k-points of its own for the field's response): 30 s on 16 vCPUs (AMD EPYC).", "pydefect, finite-size charge corrections, 46 runs: 2 to 4 s each on 4 vCPUs, summing to 1.8 min.", "Its runs, timed or not, include those on the perfect crystal, and any on an element, but not those behind its hull of competing phases."]}}